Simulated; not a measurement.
{"material": "ZrZn on c-BN(001)", "family": "contacts to nitride semiconductors", "design": {"semiconductor": "c-BN", "face": "(001)", "contact": "ZrZn"}, "name": "ZrZn on c-BN(001)", "semiconductor": "c-BN", "semiconductor_face": "(001)", "contact": "ZrZn", "contact_structure": "relaxed from COD 1540230", "contact_space_group": "Pm-3m", "spin": "none, so any magnetic order is left out", "terminating_element": null, "segregated_element": null, "method": "Periodic cells of alternating semiconductor and contact, each with two interfaces and its own orientation of the contact, which takes the strain. The learned potential PET-MAD chose each cell's endings and arrangement. Our DFT code then relaxed all but the semiconductor's middle in r²SCAN (PAW, 480 eV). A barrier joins r²SCAN's Fermi level to the bulk's HSE06 band edges through the electrostatic potential in that middle, with spin–orbit coupling in the valence edge. It and the interface energy are means of the cell's two interfaces. The interface energy is against the bulk semiconductor and the strained contact, whose strain energy is the learned potential's, at the chemical potentials given, which are in the middle of any range that is left free, and against the pure element for any added atoms. That with no reservoir has each cell at the potentials that favour it least, of those that the two crystals allow. A relaxation has settled once its forces are under 0.12 eV/Å and the next step promises under 0.03 eV, or once they are under 0.35 eV/Å and two steps have gained under 0.03 eV.", "check_against_measurements": {"summary": "This method failed its comparison with measurements on such contacts. Against published electron barriers of 13 contacts on GaN and AlN, it was 1.16 eV off (root mean square), though studies of n-type and p-type layers differ by more than that among themselves. Within one study, the difference between two contacts was 1.00 eV off, which is worse than the 0.42 eV of predicting none. AlGaN₂, BN, most compounds and interface energies are unchecked. That comparison came before the search was made to favour stoichiometric faces, and a rerun of most of its cases was still worse than predicting none. The calculated gaps of GaN and AlN are 3.15 and 5.61 eV, against a measured 3.43 (Liu et al., MRS Proceedings) and 6.02 (Physical Review B 82, 075208, 2010). So these values are this method's, and aren't known to be a real contact's.", "properties": {}}, "notes": ["with one cell, the barrier is that of the arrangement found, and another search could give a different one", "every interface is clean and at 0 K; the search lets the outer 3 to 4 Å of each crystal mix, which for a reactive metal can take up most or all of the contact, as that may be only 11 Å thick", "the search is short and can miss the lowest arrangement, and the barriers have no image lowering or band bending", "the k-mesh is shifted to leave out the zone's centre, so states at a band's very edge aren't sampled; a negative barrier means that the Fermi level lies in the band, and its size is rough", "VASP supplied the band edges' small steps from the k-mesh to the true extrema, and the spin–orbit shift", "in choosing the cells, any more or less N than a stoichiometric face has was priced at whichever end of the semiconductor's range of chemical potentials favours it least"], "caution": "Some of these results are doubtful; see the notes after them.", "electron_barrier_eV": 2.98, "hole_barrier_eV": 2.8, "hse06_band_gap_eV": 5.78, "interface_energy_J_per_m2": 2.75, "interface_energy_with_no_reservoir_J_per_m2": 3.0, "values_are": "means over the cells", "cells_without_a_result": 0, "barrier_standard_error_eV": 0.27, "barrier_standard_error_is": "from the 0.27 eV by which such a contact's cells usually scatter", "chemical_potentials_against_the_elements_eV": {"B": -1.32, "N": -1.32, "Zr": -0.33, "Zn": -0.33}, "cells": [{"contact_face": "(100)", "contact_strains_percent": [-2.7, -2.7], "area_angstrom2": 52.2, "formula": "B74N74Zn20Zr25", "electron_barrier_eV": 2.98, "hole_barrier_eV": 2.8, "interface_energy_J_per_m2": 2.75, "k_mesh": [4, 4, 1], "largest_force_eV_per_angstrom": 0.255, "relaxation_settled": false, "thickest_mixed_layer_angstrom": 0.0, "contact_atoms": 45, "contact_atoms_over_3.6_angstrom_from_the_semiconductors": 27, "structure_from_the_learned_potential": {"lattice_angstrom": [[5.11, 5.11, 0.0], [-5.11, 5.11, 0.0], [-1.651, 1.747, 33.336]], "species": ["Zn", "Zn", "Zn", "Zn", "Zn", "Zr", "Zr", "Zr", "Zr", "Zr", "N", "B", "N", "N", "N", "N", "B", "B", "B", "B", "B", "B", "B", "B", "N", "N", "N", "N", "N", "N", "N", "N", "B", "B", "B", "B", "B", "B", "B", "B", "N", "N", "N", "N", "N", "N", "N", "N", "B", "B", "B", "B", "B", "B", "B", "B", "N", "N", "N", "N", "N", "N", "N", "N", "B", "B", "B", "B", "B", "B", "B", "B", "N", "N", "N", "N", "N", "N", "N", "N", "B", "B", "B", "B", "B", "B", "B", "B", "N", "N", "N", "N", "N", "N", "N", "N", "B", "B", "B", "B", "B", "B", "B", "B", "N", "N", "N", "N", "N", "N", "N", "N", "B", "B", "B", "B", "B", "B", "B", "B", "N", "N", "N", "N", "N", "N", "N", "N", "B", "B", "B", "B", "B", "B", "B", "B", "N", "N", "N", "N", "N", "N", "N", "N", "B", "B", "B", "B", "B", "B", "B", "B", "N", "N", "N", "N", "B", "N", "Zr", "Zr", "Zr", "Zr", "Zr", "Zn", "Zn", "Zn", "Zn", "Zn", "Zr", "Zr", "Zr", "Zr", "Zr", "Zn", "Zn", "Zn", "Zn", "Zn", "Zr", "Zr", "Zr", "Zr", "Zr", "Zn", "Zn", "Zn", "Zn", "Zn", "Zr", "Zr", "Zr", "Zr", "Zr"], "cartesian_positions_angstrom": [[0.918, 7.868, -11.573], [-3.142, 5.918, -11.395], [-0.952, 1.917, -11.337], [-0.091, 4.664, -11.326], [2.913, 3.675, -11.331], [-0.081, 9.855, -9.79], [2.044, 5.89, -9.761], [-1.061, 6.743, -9.569], [-2.416, 3.759, -9.399], [1.084, 2.746, -9.278], [0.514, 7.748, -8.615], [-1.171, 1.933, -8.308], [-3.835, 5.252, -8.154], [-1.301, 5.147, -8.133], [1.271, 4.94, -8.109], [3.81, 5.449, -8.076], [-0.004, 5.058, -7.298], [-2.571, 5.187, -7.28], [2.53, 5.111, -7.235], [0.029, 0.074, -7.228], [0.116, 7.694, -7.221], [2.236, 2.556, -7.157], [0.184, 2.511, -7.094], [-2.316, 2.51, -7.095], [0.007, 6.42, -6.38], [-0.008, 8.944, -6.378], [-2.565, 3.809, -6.362], [2.561, 3.834, -6.326], [-2.574, 6.406, -6.301], [2.528, 6.398, -6.285], [-0.018, 3.829, -6.281], [0.036, 1.26, -6.215], [-1.275, 6.412, -5.436], [-3.82, 3.823, -5.419], [-1.282, 8.923, -5.426], [1.272, 3.85, -5.393], [1.267, 6.406, -5.4], [-1.272, 3.83, -5.399], [-1.263, 1.269, -5.365], [-3.818, 6.376, -5.345], [-1.269, 7.664, -4.523], [-1.278, 5.12, -4.537], [1.268, 7.672, -4.516], [1.272, 5.123, -4.514], [-1.281, 2.554, -4.498], [3.83, 5.093, -4.52], [1.285, 2.567, -4.496], [-3.823, 5.087, -4.503], [5.108, 5.103, -3.603], [0.006, 2.56, -3.591], [-2.559, 2.555, -3.599], [-2.545, 5.109, -3.607], [2.564, 2.555, -3.604], [2.557, 5.112, -3.605], [-0.004, 5.112, -3.608], [-0.002, 7.667, -3.608], [0.0, 1.278, -2.71], [0.0, 3.832, -2.71], [-2.555, 3.832, -2.71], [-2.555, 6.387, -2.71], [2.555, 3.832, -2.71], [2.555, 6.387, -2.71], [0.0, 6.387, -2.71], [0.0, 8.942, -2.71], [-3.832, 3.832, -1.807], [1.278, 1.278, -1.807], [3.832, 6.387, -1.807], [-1.278, 3.832, -1.807], [-1.278, 6.387, -1.807], [3.832, 3.832, -1.807], [1.278, 3.832, -1.807], [1.278, 6.387, -1.807], [-3.832, 5.11, -0.903], [1.278, 2.555, -0.903], [-1.278, 2.555, -0.903], [-1.278, 5.11, -0.903], [-1.278, 7.665, -0.903], [3.832, 5.11, -0.903], [1.278, 5.11, -0.903], [1.278, 7.665, -0.903], [-2.555, 2.555, 0.0], [-2.555, 5.11, 0.0], [5.11, 5.11, 0.0], [0.0, 2.555, 0.0], [0.0, 5.11, 0.0], [0.0, 7.665, 0.0], [2.555, 2.555, 0.0], [2.555, 5.11, 0.0], [-2.555, 3.832, 0.903], [-2.555, 6.387, 0.903], [0.0, 1.278, 0.903], [0.0, 3.832, 0.903], [0.0, 6.387, 0.903], [0.0, 8.942, 0.903], [2.555, 3.832, 0.903], [2.555, 6.387, 0.903], [3.832, 6.387, 1.807], [-1.278, 3.832, 1.807], [-3.832, 3.832, 1.807], [1.278, 1.278, 1.807], [1.278, 3.832, 1.807], [1.278, 6.387, 1.807], [-1.278, 6.387, 1.807], [3.832, 3.832, 1.807], [-1.278, 2.555, 2.71], [-1.278, 5.11, 2.71], [-3.832, 5.11, 2.71], [1.278, 2.555, 2.71], [1.278, 5.11, 2.71], [1.278, 7.665, 2.71], [-1.278, 7.665, 2.71], [3.832, 5.11, 2.71], [5.113, 5.118, 3.607], [-0.002, 2.551, 3.61], [2.555, 7.664, 3.61], [-2.556, 5.106, 3.603], [2.554, 2.559, 3.601], [2.553, 5.121, 3.606], [0.003, 5.112, 3.607], [0.007, 7.669, 3.601], [2.552, 3.844, 4.498], [-2.559, 6.38, 4.507], [0.028, 8.953, 4.509], [0.01, 6.391, 4.516], [-2.554, 3.825, 4.524], [-0.004, 3.827, 4.515], [2.558, 6.398, 4.529], [-0.007, 1.276, 4.536], [3.848, 3.847, 5.349], [-1.269, 6.407, 5.37], [1.27, 3.829, 5.393], [1.277, 1.291, 5.405], [-1.282, 3.827, 5.402], [-3.817, 3.841, 5.423], [1.292, 6.384, 5.423], [3.815, 6.389, 5.439], [-1.247, 7.705, 6.225], [1.284, 2.545, 6.292], [-1.286, 5.087, 6.294], [3.821, 5.091, 6.306], [1.283, 5.119, 6.331], [-3.817, 5.104, 6.365], [1.283, 7.655, 6.383], [-1.296, 2.568, 6.382], [-2.514, 5.348, 7.101], [2.607, 2.736, 7.098], [2.563, 4.788, 7.16], [-2.574, 2.658, 7.223], [-0.064, 7.681, 7.236], [0.008, 5.076, 7.241], [5.035, 5.091, 7.289], [0.059, 2.541, 7.31], [-0.335, 6.352, 8.082], [0.172, 3.818, 8.113], [-0.027, 1.246, 8.142], [-0.136, 8.933, 8.154], [-1.93, 6.484, 8.315], [-2.633, 3.044, 8.619], [2.362, 3.626, 9.287], [-3.752, 5.244, 9.416], [3.488, 6.596, 9.576], [-0.774, 4.585, 9.768], [0.368, 7.577, 9.784], [1.448, 5.476, 11.338], [0.454, 2.446, 11.334], [-1.902, 6.705, 11.344], [4.319, 4.516, 11.404], [-2.755, 3.454, 11.575], [3.419, 6.584, 13.178], [2.355, 3.514, 13.202], [-3.794, 5.501, 13.094], [0.27, 7.525, 13.194], [-0.681, 4.54, 13.149], [0.348, 2.446, 14.914], [4.412, 4.528, 14.931], [-1.791, 6.545, 14.915], [-2.783, 3.503, 14.912], [1.374, 5.546, 14.934], [3.374, 6.584, 16.693], [2.385, 3.495, 16.693], [-3.785, 5.533, 16.669], [0.298, 7.563, 16.686], [-0.699, 4.497, 16.618], [0.329, 2.462, 18.418], [4.429, 4.533, 18.441], [-1.748, 6.515, 18.425], [-2.774, 3.559, 18.424], [1.33, 5.506, 18.41], [3.326, 6.595, 20.157], [2.391, 3.456, 20.18], [-3.799, 5.563, 20.254], [0.347, 7.549, 20.187], [-0.686, 4.507, 20.132]]}, "structure_relaxed_in_r2scan": {"lattice_angstrom": [[5.11, 5.11, 0.0], [-5.11, 5.11, 0.0], [-1.712, 1.715, 33.238]], "species": ["Zn", "Zn", "Zn", "Zn", "Zn", "Zr", "Zr", "Zr", "Zr", "Zr", "N", "B", "N", "N", "N", "N", "B", "B", "B", "B", "B", "B", "B", "B", "N", "N", "N", "N", "N", "N", "N", "N", "B", "B", "B", "B", "B", "B", "B", "B", "N", "N", "N", "N", "N", "N", "N", "N", "B", "B", "B", "B", "B", "B", "B", "B", "N", "N", "N", "N", "N", "N", "N", "N", "B", "B", "B", "B", "B", "B", "B", "B", "N", "N", "N", "N", "N", "N", "N", "N", "B", "B", "B", "B", "B", "B", "B", "B", "N", "N", "N", "N", "N", "N", "N", "N", "B", "B", "B", "B", "B", "B", "B", "B", "N", "N", "N", "N", "N", "N", "N", "N", "B", "B", "B", "B", "B", "B", "B", "B", "N", "N", "N", "N", "N", "N", "N", "N", "B", "B", "B", "B", "B", "B", "B", "B", "N", "N", "N", "N", "N", "N", "N", "N", "B", "B", "B", "B", "B", "B", "B", "B", "N", "N", "N", "N", "B", "N", "Zr", "Zr", "Zr", "Zr", "Zr", "Zn", "Zn", "Zn", "Zn", "Zn", "Zr", "Zr", "Zr", "Zr", "Zr", "Zn", "Zn", "Zn", "Zn", "Zn", "Zr", "Zr", "Zr", "Zr", "Zr", "Zn", "Zn", "Zn", "Zn", "Zn", "Zr", "Zr", "Zr", "Zr", "Zr"], "cartesian_positions_angstrom": [[0.93, 7.88, -11.634], [-3.116, 5.994, -11.401], [-0.945, 1.976, -11.333], [-0.076, 4.678, -11.338], [2.922, 3.627, -11.36], [-0.09, 9.9, -9.842], [2.099, 5.839, -9.783], [-1.068, 6.736, -9.623], [-2.495, 3.794, -9.367], [1.133, 2.757, -9.248], [0.516, 7.747, -8.651], [-1.206, 1.946, -8.318], [-3.856, 5.265, -8.15], [-1.315, 5.15, -8.155], [1.28, 4.93, -8.121], [3.813, 5.456, -8.091], [-0.007, 5.066, -7.328], [-2.575, 5.216, -7.293], [2.53, 5.094, -7.25], [0.025, 0.078, -7.24], [0.119, 7.691, -7.256], [2.32, 2.552, -7.185], [0.057, 2.512, -7.111], [-2.284, 2.5, -7.086], [0.01, 6.415, -6.393], [-0.003, 8.945, -6.392], [-2.563, 3.816, -6.368], [2.57, 3.823, -6.333], [-2.565, 6.413, -6.306], [2.534, 6.381, -6.287], [-0.021, 3.829, -6.307], [0.023, 1.266, -6.23], [-1.276, 6.408, -5.447], [-3.826, 3.822, -5.441], [-1.278, 8.932, -5.443], [1.27, 3.842, -5.42], [1.268, 6.403, -5.423], [-1.269, 3.843, -5.418], [-1.26, 1.253, -5.372], [-3.824, 6.383, -5.378], [-1.268, 7.671, -4.529], [-1.279, 5.118, -4.526], [1.268, 7.671, -4.519], [1.268, 5.118, -4.524], [-1.284, 2.556, -4.506], [3.832, 5.093, -4.502], [1.284, 2.563, -4.496], [-3.825, 5.095, -4.514], [5.114, 5.1, -3.608], [0.0, 2.559, -3.606], [-2.556, 2.558, -3.611], [-2.555, 5.108, -3.614], [2.561, 2.559, -3.612], [2.548, 5.106, -3.612], [-0.0, 5.113, -3.616], [-0.004, 7.668, -3.616], [0.0, 1.278, -2.71], [0.0, 3.832, -2.71], [-2.555, 3.832, -2.71], [-2.555, 6.387, -2.71], [2.555, 3.832, -2.71], [2.555, 6.387, -2.71], [0.0, 6.387, -2.71], [0.0, 8.942, -2.71], [-3.832, 3.832, -1.807], [1.278, 1.278, -1.807], [3.832, 6.387, -1.807], [-1.278, 3.832, -1.807], [-1.278, 6.387, -1.807], [3.832, 3.832, -1.807], [1.278, 3.832, -1.807], [1.278, 6.387, -1.807], [-3.832, 5.11, -0.903], [1.278, 2.555, -0.903], [-1.278, 2.555, -0.903], [-1.278, 5.11, -0.903], [-1.278, 7.665, -0.903], [3.832, 5.11, -0.903], [1.278, 5.11, -0.903], [1.278, 7.665, -0.903], [-2.555, 2.555, 0.0], [-2.555, 5.11, 0.0], [5.11, 5.11, 0.0], [0.0, 2.555, 0.0], [0.0, 5.11, 0.0], [0.0, 7.665, 0.0], [2.555, 2.555, 0.0], [2.555, 5.11, 0.0], [-2.555, 3.832, 0.903], [-2.555, 6.387, 0.903], [0.0, 1.278, 0.903], [0.0, 3.832, 0.903], [0.0, 6.387, 0.903], [0.0, 8.942, 0.903], [2.555, 3.832, 0.903], [2.555, 6.387, 0.903], [3.832, 6.387, 1.807], [-1.278, 3.832, 1.807], [-3.832, 3.832, 1.807], [1.278, 1.278, 1.807], [1.278, 3.832, 1.807], [1.278, 6.387, 1.807], [-1.278, 6.387, 1.807], [3.832, 3.832, 1.807], [-1.278, 2.555, 2.71], [-1.278, 5.11, 2.71], [-3.832, 5.11, 2.71], [1.278, 2.555, 2.71], [1.278, 5.11, 2.71], [1.278, 7.665, 2.71], [-1.278, 7.665, 2.71], [3.832, 5.11, 2.71], [5.112, 5.117, 3.613], [-0.003, 2.55, 3.617], [2.552, 7.665, 3.615], [-2.558, 5.109, 3.609], [2.551, 2.553, 3.604], [2.551, 5.113, 3.611], [0.003, 5.104, 3.612], [0.01, 7.671, 3.608], [2.554, 3.836, 4.494], [-2.554, 6.38, 4.506], [0.022, 8.955, 4.51], [0.02, 6.388, 4.503], [-2.558, 3.826, 4.52], [-0.005, 3.821, 4.521], [2.549, 6.397, 4.522], [-0.01, 1.276, 4.534], [3.844, 3.843, 5.375], [-1.252, 6.406, 5.372], [1.272, 3.829, 5.417], [1.269, 1.289, 5.419], [-1.289, 3.823, 5.422], [-3.819, 3.836, 5.441], [1.292, 6.386, 5.442], [3.806, 6.389, 5.449], [-1.262, 7.691, 6.228], [1.287, 2.54, 6.306], [-1.274, 5.089, 6.285], [3.811, 5.1, 6.306], [1.291, 5.124, 6.335], [-3.812, 5.101, 6.364], [1.28, 7.66, 6.389], [-1.302, 2.565, 6.393], [-2.5, 5.38, 7.088], [2.602, 2.614, 7.111], [2.562, 4.874, 7.185], [-2.579, 2.672, 7.256], [-0.073, 7.688, 7.236], [0.016, 5.083, 7.247], [5.01, 5.088, 7.29], [0.047, 2.549, 7.327], [-0.344, 6.366, 8.089], [0.182, 3.836, 8.121], [-0.036, 1.239, 8.152], [-0.152, 8.917, 8.147], [-1.941, 6.457, 8.319], [-2.638, 3.062, 8.653], [2.352, 3.685, 9.248], [-3.79, 5.174, 9.368], [3.49, 6.593, 9.618], [-0.721, 4.651, 9.791], [0.328, 7.576, 9.834], [1.491, 5.48, 11.361], [0.438, 2.469, 11.335], [-1.971, 6.722, 11.332], [4.227, 4.546, 11.4], [-2.762, 3.471, 11.634], [3.377, 6.594, 13.214], [2.314, 3.512, 13.227], [-3.849, 5.528, 13.071], [0.212, 7.524, 13.17], [-0.7, 4.557, 13.164], [0.311, 2.448, 14.907], [4.392, 4.523, 14.897], [-1.827, 6.534, 14.895], [-2.838, 3.525, 14.858], [1.31, 5.562, 14.915], [3.323, 6.579, 16.634], [2.343, 3.504, 16.641], [-3.827, 5.541, 16.621], [0.249, 7.574, 16.627], [-0.754, 4.486, 16.579], [0.265, 2.448, 18.339], [4.403, 4.538, 18.388], [-1.785, 6.51, 18.33], [-2.842, 3.55, 18.348], [1.277, 5.522, 18.324], [3.263, 6.605, 20.06], [2.334, 3.457, 20.026], [-3.837, 5.581, 20.165], [0.302, 7.528, 20.082], [-0.755, 4.504, 20.019]]}}], "notes_on_the_results": {"notes": ["the relaxation of cell 1 stopped before it had settled, so those values aren't a fully relaxed interface's", "the search could add or remove atoms at the chemical potentials given, as if from a reservoir, and the interface energy includes what that gained; had the two crystals been their only source, with pure elements left over, the same cells would give 3.00 J/m², or less if those elements reacted in turn"]}, "run_times": ["structure search with the learned potential PET-MAD (193 atoms): 1,126 s on 16 vCPUs (AMD EPYC).", "r²SCAN relaxation in our DFT code (193 atoms): 923 s on 16 vCPUs (Intel Xeon).", "r²SCAN single point in our DFT code (193 atoms): 438 s on 16 vCPUs (AMD EPYC)."]}